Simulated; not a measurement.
{"formula": "Ba2CaAu3Sn4", "space_group": "P-4m2", "property": "plasma frequency and Fermi velocity", "method": {"name": "r²SCAN", "program": "The DFT code and BoltzTraP2 26.3.1", "known_error": "In our tests on 28 metals, its plasma frequencies missed the measured ones by 13% in the median and were mostly too high, most of all in the magnets Fe and FeSn, at 1.7 and 2.6 times the measured."}, "notes": ["BoltzTraP2 interpolated the bands from 192 irreducible k-points. The sums over the Fermi surface are at 300 K, without spin–orbit coupling. The plasma frequency is Drude's, unscreened. All electrons are taken to have one mean free path λ, which isn't calculated. Correlations that make electrons heavier are left out."], "structure": {"cell": {"a": 4.789, "c": 12.293}, "sites": [["Ba", "2g", 0, 0.5, 0.264], ["Ca", "1a", 0, 0, 0], ["Au", "1b", 0.5, 0.5, 0], ["Au", "2g", 0, 0.5, 0.6236], ["Sn", "1c", 0.5, 0.5, 0.5], ["Sn", "1d", 0, 0, 0.5], ["Sn", "2g", 0, 0.5, 0.8464]], "relaxed_in": "r²SCAN", "starting_structure": "a calculated one from the Alexandria database"}, "values": {"plasma_frequency_eV": 3.19, "rms_fermi_velocity_1e5_m_per_s": 5.08, "resistivity_times_mean_free_path_1e-16_ohm_m2": 26.7, "lowest_plasma_frequency_eV": 2.01, "highest_plasma_frequency_eV": 3.64, "resistivity_times_mean_free_path_along_best_axis_1e-16_ohm_m2": 20.8, "resistivity_times_mean_free_path_along_worst_axis_1e-16_ohm_m2": 62.6}, "ground_state": {"method": "r²SCAN", "program": "dft", "energy_above_hull_meV_per_atom": 107, "magnetic_order": "none"}, "notes_on_the_results": {"notes": ["The plasma frequency is 3.64 eV in the ab plane and 2.01 along c, with a root mean square of 3.19. On their own k-mesh, these sums have 0.43 states per eV and atom at the Fermi level.", "The resistivity times λ is 20.8 × 10⁻¹⁶ Ω m² in the ab plane and 62.6 along c, with a harmonic mean of 26.7."]}, "run_times": {"this_property": ["r²SCAN single point with band energies (10 atoms, 192 k-points, bands at 40 k-points): 63 s on 4 vCPUs (Intel Xeon).", "r²SCAN single point with band energies, 4 runs (10 atoms, 192 k-points): from 13 s (bands at 84 k-points) to 72 s (bands at 320 k-points) on 16 vCPUs, summing to 2.2 min.", "BoltzTraP2, band interpolation and Boltzmann transport, 3 runs (10 atoms, 6 bands): from 3 s (40 irreducible k-points) to 4 s (192 irreducible k-points) on 4 vCPUs (Intel Xeon), summing to 10 s.", "Together these used 41 vCPU-minutes."]}}